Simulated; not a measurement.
{"series": "Ions by the loss of Cl from ZrCl2(NH2)ₙ, in the gas", "what_changes": "the number of NH2 ligands, n", "about": "These values are gathered from the members' own records, and the series may have further members that aren't given here. A pair of members is compared in the methods that have both. The methods disagree on it if two put it in opposite orders, each by more than any stated margin, and it's otherwise too close to tell if one is within that margin. Signs are counted likewise. A percentage is null where the mean size is within the margin. Agreement between methods doesn't show that they're right.", "quantities": [{"quantity": "the threshold at 0 K of dissociative attachment, with the electron on what is lost, in eV", "methods_and_checks": ["A threshold is the least energy that an electron has to bring for the parts at rest, with no barrier or resonance calculated, and a negative one means that the step gives out energy. Single points in PySCF, in a triple-zeta basis with diffuse functions (quadruple zeta for CCSD(T)), on ωB97X-D3(BJ) structures, with a shared spin–orbit shift and, unless the value is vertical, zero-point energy. A member may never have been made. Each ion has the lowest form that any start reached. Other isomers weren't searched for, and may lie lower. Thresholds of attachment aren't checked against measurements."], "members": [{"member": "e⁻ + ZrCl2 → ZrCl + Cl⁻", "note": "The doublet of ZrCl lies too close to its quartet to be sure of its spin.", "ωB97M-V": 1.77, "PBE0-D3(BJ)": 1.74, "r²SCAN-D4": 1.72, "B2GP-PLYP-D3(BJ)": 1.94, "CCSD(T)": 1.92}, {"member": "e⁻ + ZrCl2(NH2) → ZrCl(NH2) + Cl⁻", "note": "The singlet of ZrCl(NH2) lies too close to its triplet to be sure of its spin.", "ωB97M-V": 1.87, "PBE0-D3(BJ)": 1.85, "r²SCAN-D4": 1.87, "B2GP-PLYP-D3(BJ)": 1.96, "CCSD(T)": 1.94}, {"member": "e⁻ + ZrCl2(NH2)2 → ZrCl(NH2)2 + Cl⁻", "ωB97M-V": 1.51, "PBE0-D3(BJ)": 1.52, "r²SCAN-D4": 1.52, "B2GP-PLYP-D3(BJ)": 1.62, "CCSD(T)": 1.56}], "agreement": {"margin": 0.05, "all methods": {"on_each_member's_sign": {"agree": 3, "disagree": 0}, "on_each_pair's_order": {"agree": 2, "disagree": 0, "too_close_to_tell": 1}}, "PBE0-D3(BJ) against ωB97M-V": {"on_each_member's_sign": {"agree": 3, "disagree": 0}, "on_each_pair's_order": {"agree": 3, "disagree": 0}, "mean_difference": -0.0133, "mean_absolute_difference_as_percent_of_the_mean_size": 1.2, "mean_absolute_difference_in_changes_between_members_as_percent_of_their_mean_size": 11.1}, "r²SCAN-D4 against ωB97M-V": {"on_each_member's_sign": {"agree": 3, "disagree": 0}, "on_each_pair's_order": {"agree": 3, "disagree": 0}, "mean_difference": -0.0133, "mean_absolute_difference_as_percent_of_the_mean_size": 1.2, "mean_absolute_difference_in_changes_between_members_as_percent_of_their_mean_size": 16.7}, "B2GP-PLYP-D3(BJ) against ωB97M-V": {"on_each_member's_sign": {"agree": 3, "disagree": 0}, "on_each_pair's_order": {"agree": 2, "disagree": 0, "too_close_to_tell": 1}, "mean_difference": 0.123, "mean_absolute_difference_as_percent_of_the_mean_size": 7.2, "mean_absolute_difference_in_changes_between_members_as_percent_of_their_mean_size": 22.2}, "CCSD(T) against ωB97M-V": {"on_each_member's_sign": {"agree": 3, "disagree": 0}, "on_each_pair's_order": {"agree": 2, "disagree": 0, "too_close_to_tell": 1}, "mean_difference": 0.09, "mean_absolute_difference_as_percent_of_the_mean_size": 5.2, "mean_absolute_difference_in_changes_between_members_as_percent_of_their_mean_size": 27.8}}}, {"quantity": "the threshold at 0 K of dissociative ionisation, in eV", "methods_and_checks": ["A threshold is the least energy that an electron has to bring for the parts at rest, with no barrier or resonance calculated, and a negative one means that the step gives out energy. Single points in PySCF, in a triple-zeta basis with diffuse functions (quadruple zeta for CCSD(T)), on ωB97X-D3(BJ) structures, with a shared spin–orbit shift and, unless the value is vertical, zero-point energy. A member may never have been made. Each ion has the lowest form that any start reached. Other isomers weren't searched for, and may lie lower. The check that follows covers only the members that are marked as within it. On 16 measured thresholds of dissociative ionisation (of halomethanes, three hydrides and three carbonyls), ωB97M-V is off by a mean of 0.25 eV (2.1%), which passes the limit of 3% that was set beforehand, as do its trends."], "members": [{"member": "e⁻ + ZrCl2 → ZrCl⁺ + Cl + 2 e⁻", "ωB97M-V": 11.88, "PBE0-D3(BJ)": 11.89, "r²SCAN-D4": 11.95, "B2GP-PLYP-D3(BJ)": 11.9, "CCSD(T)": 11.92}, {"member": "e⁻ + ZrCl2(NH2) → ZrCl(NH2)⁺ + Cl + 2 e⁻", "ωB97M-V": 11.96, "PBE0-D3(BJ)": 11.91, "r²SCAN-D4": 11.97, "B2GP-PLYP-D3(BJ)": 12.0, "CCSD(T)": 12.03}, {"member": "e⁻ + ZrCl2(NH2)2 → ZrCl(NH2)2⁺ + Cl + 2 e⁻", "ωB97M-V": 11.52, "PBE0-D3(BJ)": 11.45, "r²SCAN-D4": 11.5, "B2GP-PLYP-D3(BJ)": 11.54, "CCSD(T)": 11.56}], "agreement": {"margin": 0.05, "all methods": {"on_each_member's_sign": {"agree": 3, "disagree": 0}, "on_each_pair's_order": {"agree": 2, "disagree": 0, "too_close_to_tell": 1}}, "PBE0-D3(BJ) against ωB97M-V": {"on_each_member's_sign": {"agree": 3, "disagree": 0}, "on_each_pair's_order": {"agree": 2, "disagree": 0, "too_close_to_tell": 1}, "mean_difference": -0.0367, "mean_absolute_difference_as_percent_of_the_mean_size": 0.4, "mean_absolute_difference_in_changes_between_members_as_percent_of_their_mean_size": 18.2}, "r²SCAN-D4 against ωB97M-V": {"on_each_member's_sign": {"agree": 3, "disagree": 0}, "on_each_pair's_order": {"agree": 2, "disagree": 0, "too_close_to_tell": 1}, "mean_difference": 0.02, "mean_absolute_difference_as_percent_of_the_mean_size": 0.3, "mean_absolute_difference_in_changes_between_members_as_percent_of_their_mean_size": 20.5}, "B2GP-PLYP-D3(BJ) against ωB97M-V": {"on_each_member's_sign": {"agree": 3, "disagree": 0}, "on_each_pair's_order": {"agree": 3, "disagree": 0}, "mean_difference": 0.0267, "mean_absolute_difference_as_percent_of_the_mean_size": 0.2, "mean_absolute_difference_in_changes_between_members_as_percent_of_their_mean_size": 4.5}, "CCSD(T) against ωB97M-V": {"on_each_member's_sign": {"agree": 3, "disagree": 0}, "on_each_pair's_order": {"agree": 3, "disagree": 0}, "mean_difference": 0.05, "mean_absolute_difference_as_percent_of_the_mean_size": 0.4, "mean_absolute_difference_in_changes_between_members_as_percent_of_their_mean_size": 6.8}}}, {"quantity": "the threshold at 0 K of dissociative attachment, with the electron on what remains, in eV", "methods_and_checks": ["A threshold is the least energy that an electron has to bring for the parts at rest, with no barrier or resonance calculated, and a negative one means that the step gives out energy. Single points in PySCF, in a triple-zeta basis with diffuse functions (quadruple zeta for CCSD(T)), on ωB97X-D3(BJ) structures, with a shared spin–orbit shift and, unless the value is vertical, zero-point energy. A member may never have been made. Each ion has the lowest form that any start reached. Other isomers weren't searched for, and may lie lower. Thresholds of attachment aren't checked against measurements."], "members": [{"member": "e⁻ + ZrCl2 → ZrCl⁻ + Cl", "note": "In the reference determinant of B2GP-PLYP-D3(BJ), ZrCl⁻ is a mixture of spins (⟨S²⟩ is 2.22, against 2.00 for a pure triplet), which makes B2GP-PLYP-D3(BJ) less sure.", "ωB97M-V": 4.23, "PBE0-D3(BJ)": 4.32, "r²SCAN-D4": 4.39, "B2GP-PLYP-D3(BJ)": 4.37, "CCSD(T)": 4.15}, {"member": "e⁻ + ZrCl2(NH2) → ZrCl(NH2)⁻ + Cl", "ωB97M-V": 4.43, "PBE0-D3(BJ)": 4.56, "r²SCAN-D4": 4.73, "B2GP-PLYP-D3(BJ)": 4.5, "CCSD(T)": 4.33}, {"member": "e⁻ + ZrCl2(NH2)2 → ZrCl(NH2)2⁻ + Cl", "ωB97M-V": 4.63, "PBE0-D3(BJ)": 4.69, "r²SCAN-D4": 4.79, "B2GP-PLYP-D3(BJ)": 4.6, "CCSD(T)": 4.44}], "agreement": {"margin": 0.05, "all methods": {"on_each_member's_sign": {"agree": 3, "disagree": 0}, "on_each_pair's_order": {"agree": 3, "disagree": 0}}, "PBE0-D3(BJ) against ωB97M-V": {"on_each_member's_sign": {"agree": 3, "disagree": 0}, "on_each_pair's_order": {"agree": 3, "disagree": 0}, "mean_difference": 0.0933, "mean_absolute_difference_as_percent_of_the_mean_size": 2.1, "mean_absolute_difference_in_changes_between_members_as_percent_of_their_mean_size": 17.5}, "r²SCAN-D4 against ωB97M-V": {"on_each_member's_sign": {"agree": 3, "disagree": 0}, "on_each_pair's_order": {"agree": 3, "disagree": 0}, "mean_difference": 0.207, "mean_absolute_difference_as_percent_of_the_mean_size": 4.7, "mean_absolute_difference_in_changes_between_members_as_percent_of_their_mean_size": 35.0}, "B2GP-PLYP-D3(BJ) against ωB97M-V": {"on_each_member's_sign": {"agree": 3, "disagree": 0}, "on_each_pair's_order": {"agree": 3, "disagree": 0}, "mean_difference": 0.06, "mean_absolute_difference_as_percent_of_the_mean_size": 1.8, "mean_absolute_difference_in_changes_between_members_as_percent_of_their_mean_size": 42.5}, "CCSD(T) against ωB97M-V": {"on_each_member's_sign": {"agree": 3, "disagree": 0}, "on_each_pair's_order": {"agree": 3, "disagree": 0}, "mean_difference": -0.123, "mean_absolute_difference_as_percent_of_the_mean_size": 2.8, "mean_absolute_difference_in_changes_between_members_as_percent_of_their_mean_size": 27.5}}}]}